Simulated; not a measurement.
{"formula": "CuNiS2", "space_group": "P-4m2", "property": "relaxed structure and formation energy", "method": {"name": "r²SCAN", "program": "dft", "known_error": "On magnetic metals in our tests, it missed measured formation enthalpies by 0.08 eV per atom and volumes by 2% on average. Its competing phases and elements may have used any of our builds. Put on one zero, their energies agreed within 0.13 meV per atom in nine of ten, but about one magnetic run in fifty ended in another state."}, "notes": ["A learned potential took the relaxation's first steps, and DFT finished it. No distortion of lower symmetry was looked for, except any that an order of spins or orbitals brings, so the crystal may be unstable against one.", "The hull is built from a list of measured and predicted phases of these elements, in the same method. Most of those were relaxed by a learned potential and then loosely by DFT, which in a few left the potential's cell as it was.", "In our tests the cohesive energies of 22 transition metals missed by 0.4 eV per atom on average, and a compound carries its elements' errors in proportion.", "The states at the Fermi level are averaged over about 0.1 eV.", "The formation energy is relative to fcc Cu, ferromagnetic fcc Ni and orthorhombic S₈.", "Without a U, r²SCAN can turn an insulating sulfide or selenide with moments into a metal, as r²SCAN did GaV₄S₈ in our tests, though most such metals had no gap in HSE06 either.", "r²SCAN can give a metal moments that are too large, or that the real one lacks, and can choose the wrong order."], "values": {"formation_energy_eV_per_atom": -0.362, "energy_above_hull_meV_per_atom": 32, "cohesive_energy_eV_per_atom": 3.98, "band_gap_eV": 0.0, "states_at_fermi_level_per_eV_per_atom": 0.66, "unenhanced_sommerfeld_coefficient_mJ_per_K2_per_mol_of_atoms": 1.55, "density_g_per_cm3": 4.6, "volume_Å3_per_atom": 16.8, "magnetic_order": "antiferromagnetic", "kind_of_order_is_decided_in_this_method": true, "net_moment_μB_per_formula_unit": 0.0, "dimensions_of_bonding": 3, "is_polar": false, "nearest_neighbours_Å": {"Ni–S": 2.19, "Cu–S": 2.25}, "neighbours": {"Cu": "4 S at 2.25 Å [CuS₄ tetrahedron]", "Ni": "4 S at 2.19 Å [NiS₄ tetrahedron]", "S": "2 Ni at 2.19 Å and 2 Cu at 2.25 Å"}, "shortest_distances_of_other_pairs_Å": {"Cu–Ni": 3.62, "Cu–Cu": 3.63, "Ni–Ni": 3.63}, "lowest_mixture_of_other_formulas": [{"formula": "Ni3S4", "space_group": "Fd-3m", "share_of_atoms": 0.583, "formation_energy_eV_per_atom": -0.484, "structure_is_from": "the Materials Project"}, {"formula": "Cu3S2", "space_group": "P-42_1m", "share_of_atoms": 0.417, "formation_energy_eV_per_atom": -0.267, "structure_is_by_analogy": true}], "energy_above_that_mixture_meV_per_atom": 32}, "structure": {"cell": {"a": 3.628, "c": 5.108}, "sites": [["Cu", "1a", 0, 0, 0], ["Ni", "1c", 0.5, 0.5, 0.5], ["S", "2g", 0, 0.5, 0.2608]], "relaxed_in": "r²SCAN", "before_relaxation": {"source": "a calculated one from the Alexandria database", "space_group": "P-4m2", "cell": {"a": 3.648, "c": 5.068}, "sites": [["Cu", "1a", 0, 0, 0], ["Ni", "1c", 0.5, 0.5, 0.5], ["S", "2g", 0, 0.5, 0.2651]]}}, "notes_on_the_results": {"notes": ["Through its 4 S, Cu shares corners with 4 Cu (Cu–S–Cu 107°) and 8 Ni. Through its 4 S, Ni shares corners with 8 Cu and 4 Ni (Ni–S–Ni 112°).", "Another structure of this formula, one from Alexandria in space group Cmc2_1, lies 12 meV per atom below the crystal. That structure has a formation energy of −0.374 eV per atom and 16.3 Å³ per atom, and is listed with 8 atoms in its primitive cell. On its own mesh of k-points, that structure's gap is zero in r²SCAN (a full calculation may find another magnetic order, and a gap that differs by about 1 eV)."]}, "run_times": {"relaxation_and_ground_state": ["The learned potential PET-OMat, first guess at the structure, which DFT may not use (4 atoms): 8 s on 4 vCPUs (AMD EPYC).", "r²SCAN single point, 31 runs: from 9 s (4 atoms, 150 k-points, spin-polarised) to 81 s (8 atoms, 384 k-points, spin-polarised, light settings) on 4 vCPUs (Intel Xeon), summing to 13 min.", "r²SCAN single point, 5 runs (spin-polarised): from 11 s (16 atoms, 200 k-points, light settings) to 39 s (16 atoms, 800 k-points) on 16 vCPUs (AMD EPYC), summing to 95 s.", "r²SCAN relaxation, 3 runs (4 atoms, spin-polarised): from 28 s (576 k-points, 5 steps) to 62 s (500 k-points, 6 steps) on 4 vCPUs (Intel Xeon), summing to 2.4 min.", "r²SCAN relaxation, 6 runs (spin-polarised): from 14 s (8 atoms, 288 k-points, 5 steps) to 43 s (4 atoms, 3,042 k-points, 5 steps) on 16 vCPUs (AMD EPYC), summing to 3.0 min.", "r²SCAN single point with band energies (16 atoms, 800 k-points, bands at 87 k-points, spin-polarised): 68 s on 16 vCPUs (AMD EPYC).", "Together these used 2.6 vCPU-hours."]}}